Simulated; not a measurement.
{"formula": "Ca2GaN", "space_group": "P2_1/m", "property": "Bader charges", "method": {"name": "r²SCAN, with Bader's analysis of the density", "program": "our DFT code", "known_error": "In our tests on over 100 crystals, our DFT code's and VASP's mean charges of an element differed by 0.01 e in the median, and by about 0.3 e at most, in perchlorates, where our DFT code's match a calculation with all the electrons."}, "notes": ["A Bader charge is not an oxidation state: in a salt it's usually smaller, and in an alloy it also counts how the atoms share the space.", "Our own script averages the atoms' charges, and gives any maximum of the density on a bond between two like atoms of a non-metal or metalloid to those atoms.", "Electrons between the atoms, as in an electride, count as an atom's unless the density has a maximum there."], "caution": "The crystal's structure or ground state is in some doubt; see the notes after the results.", "structure": {"cell": {"a": 6.197, "b": 3.615, "c": 8.204, "beta": 106.52}, "sites": [["Ca", "2e", 0.1384, 0.25, 0.1621], ["Ca", "2e", 0.3533, 0.25, 0.8467], ["Ga", "2e", 0.8578, 0.25, 0.4941], ["N", "2e", 0.7471, 0.25, 0.9887]], "relaxed_in": "r²SCAN", "starting_structure": "a calculated one from the Alexandria database"}, "values": {"mean_charges_e": {"Ca": 1.38, "Ga": -0.74, "N": -2.02}, "mean_basin_volumes_Å3": {"Ca": 14.8, "Ga": 37.0, "N": 21.5}}, "ground_state": {"method": "r²SCAN", "program": "our DFT code", "energy_above_hull_meV_per_atom": 101, "magnetic_order": "none"}, "notes_on_the_results": {"notes": ["The remaining notes are on the crystal's structure and ground state.", "Another structure of this formula, one built by analogy with a form of Ca₂InN, in space group Cmcm, lies 45 meV per atom below the crystal."]}, "run_times": {"this_property": ["Our DFT code, r²SCAN single point with Bader charges (8 atoms, 490 k-points): 14 s on 16 vCPUs (Intel Xeon)."]}}